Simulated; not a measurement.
{"formula": "SrAu2Bi4", "space_group": "Cmmm", "property": "plasma frequency and Fermi velocity", "method": {"name": "r²SCAN+rVV10", "program": "The DFT code and BoltzTraP2 26.3.1", "known_error": "In our tests on 28 metals, its plasma frequencies missed the measured ones by 13% in the median and were mostly too high, most of all in the magnets Fe and FeSn, at 1.7 and 2.6 times the measured."}, "notes": ["BoltzTraP2 interpolated the bands from 8410 irreducible k-points. The sums over the Fermi surface are at 300 K, without spin–orbit coupling. The plasma frequency is Drude's, unscreened. All electrons are taken to have one mean free path λ, which isn't calculated. Correlations that make electrons heavier are left out."], "values": {"plasma_frequency_eV": 4.48, "rms_fermi_velocity_1e5_m_per_s": 7.51, "resistivity_times_mean_free_path_1e-16_ohm_m2": 20.3, "lowest_plasma_frequency_eV": 3.48, "highest_plasma_frequency_eV": 4.98, "resistivity_times_mean_free_path_along_best_axis_1e-16_ohm_m2": 17.1, "resistivity_times_mean_free_path_along_worst_axis_1e-16_ohm_m2": 31.2}, "structure": {"cell": {"a": 4.632, "b": 18.888, "c": 4.627}, "sites": [["Sr", "2a", 0, 0, 0], ["Au", "4j", 0, 0.4295, 0.5], ["Bi", "4i", 0, 0.3333, 0], ["Bi", "4j", 0, 0.1653, 0.5]], "relaxed_in": "r²SCAN+rVV10", "starting_structure": "a calculated one from the Alexandria database"}, "ground_state": {"method": "r²SCAN+rVV10", "program": "dft", "energy_above_hull_meV_per_atom": 84, "magnetic_order": "none"}, "notes_on_the_results": {"notes": ["The plasma frequency is 4.98 eV along a, 4.82 along c and 3.48 along b, with a root mean square of 4.48. On their own k-mesh, these sums have 0.39 states per eV and atom at the Fermi level.", "The resistivity times λ is 17.1 × 10⁻¹⁶ Ω m² along a, 17.6 along c and 31.2 along b, with a harmonic mean of 20.3."]}, "run_times": {"this_property": ["r²SCAN+rVV10 single point with band energies, 16 runs (7 atoms, 280 k-points): from 9 s (bands at 176 k-points) to 34 s (bands at 1,682 k-points) on 16 vCPUs, summing to 5.8 min.", "BoltzTraP2, band interpolation and Boltzmann transport, 5 runs (7 atoms): from 7 s (6 bands, 79 irreducible k-points) to 68 s (6 bands, 2,996 irreducible k-points) on 4 vCPUs (AMD EPYC), summing to 1.9 min.", "BoltzTraP2, band interpolation and Boltzmann transport (7 atoms, 6 bands, 8,410 irreducible k-points): 3.7 min on 32 vCPUs (Intel Xeon).", "Together these used 3.7 vCPU-hours."]}}